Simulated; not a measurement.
{"formula": "CoGaGe", "space_group": "Pnma", "property": "electric field gradients and quadrupole couplings", "method": {"name": "r²SCAN", "program": "dft", "known_error": "In our tests on 74 crystals, 83 quadrupole couplings of various elements lay typically 10% from the measured ones, and within 25% four times in five, though small ones can be far off."}, "notes": ["The gradients are for atoms at rest. Vzz is the tensor's principal value of largest size. A coupling is the size of eQVzz/h, for the isotope's tabulated quadrupole moment Q (Stone, IAEA, INDC(NDS)-0833, 2021).", "The remaining notes are on the crystal's structure and ground state.", "r²SCAN puts the magnetic metals Cr, Fe and Co too low in energy beside many of their compounds, so one that has been made can seem unstable, most of all where that element is among its competing phases."], "caution": "Some of these results are doubtful; see the notes after them.", "values": {"sites": {"Co": {"Vzz_1e21_V_per_m2": -2.81, "asymmetry": 0.52, "isotope": "59Co", "quadrupole_coupling_size_MHz": 28.5, "highest_NQR_line_MHz": 5.95}, "Ga": {"Vzz_1e21_V_per_m2": -8.96, "asymmetry": 0.79, "Vzz_axis": "towards a neighbouring Co", "isotope": "69Ga", "quadrupole_coupling_size_MHz": 37.0, "highest_NQR_line_MHz": 20.3}, "Ge": {"Vzz_1e21_V_per_m2": -9.71, "asymmetry": 0.95, "isotope": "73Ge", "quadrupole_coupling_size_MHz": 46.0, "highest_NQR_line_MHz": 7.07}}}, "structure": {"cell": {"a": 7.774, "b": 3.981, "c": 5.571}, "sites": [["Co", "4c", 0.1142, 0.25, 0.0045], ["Ga", "4c", 0.3778, 0.25, 0.7778], ["Ge", "4c", 0.3615, 0.25, 0.2543]], "relaxed_in": "r²SCAN", "starting_structure": "a calculated one from the Alexandria database"}, "ground_state": {"method": "r²SCAN", "program": "dft", "energy_above_hull_meV_per_atom": 64, "magnetic_order": "none"}, "notes_on_the_results": {"notes": ["By Löwdin's projections, Ga's p orbital along the axis of Vzz holds 0.82 electrons, and the two across it 0.66 each on average. These counts move charge from anions to cations, so they compare only between sites with like neighbours, and to about 0.03 electron. In our tests an imbalance of under 0.2 electron followed the gradient poorly.", "At Co and Ge, a coarser mesh of k-points may change the gradient by up to a quarter, or by 0.04 × 10²¹ V/m² where it is small.", "Where the asymmetry is near 1, Vzz's sign and axis say little.", "The remaining notes are on the crystal's structure and ground state.", "Another structure of this formula, one built by analogy with a form of NaCoGe, in space group P4/nmm, lies 63 meV per atom below the crystal."]}, "run_times": {"this_property": ["r²SCAN single point with electric field gradients, 2 runs (12 atoms): 11 s (540 k-points) and 18 s (1,056 k-points) on 16 vCPUs (AMD EPYC).", "r²SCAN single point (12 atoms, 540 k-points): 16 s on 16 vCPUs (AMD EPYC).", "Together these used 12 vCPU-minutes."]}}